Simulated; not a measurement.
{"formula": "LaCuOSe", "space_group": "P4/nmm", "property": "relaxed structure and ground state", "method": {"name": "optB88-vdW", "program": "VASP 6.6.1", "in_general": "The crystal is relaxed with density functional theory in VASP, a plane-wave PAW code, using optB88-vdW, a nonlocal van der Waals functional, with spin. DFT starts from a learned potential's guess (PET-MAD or PET-OMat) where that lies near the starting structure, and from the starting structure too where the guess goes far. A few collinear magnetic orders are tried wherever a moment survives, and the relaxation keeps the starting symmetry unless such an order lowers it. All this is at 0 K, for perfectly ordered crystals, without zero-point energy, spin–orbit coupling or a Hubbard U. VASP gives the energies, forces and stresses, and our own optimiser moves the atoms and the cell, with the stress corrected for the finite cutoff."}, "values": {"volume_Å3_per_atom": 18.27, "density_g_per_cm3": 6.76, "formation_energy_eV_per_atom": -2.156, "band_gap_eV": 1.58, "least_direct_gap_eV": 1.58, "magnetic_order": "none"}, "structure": {"origin_choice": 2, "cell": {"a": 4.076, "c": 8.801}, "sites": [["La", "2c", 0.25, 0.25, 0.3596], ["Cu", "2a", 0.75, 0.25, 0], ["O", "2b", 0.75, 0.25, 0.5], ["Se", "2c", 0.25, 0.25, 0.8285]], "relaxed_in": "optB88-vdW", "starting_structure": "a measured one from the Crystallography Open Database", "before_relaxation": {"space_group": "P4/nmm", "origin_choice": 2, "cell": {"a": 4.067, "c": 8.798}, "sites": [["La", "2c", 0.25, 0.25, 0.3602], ["Cu", "2a", 0.75, 0.25, 0], ["O", "2b", 0.75, 0.25, 0.5], ["Se", "2c", 0.25, 0.25, 0.8302]]}}, "measured": ["Measured at an unlisted temperature: a = 4.067 Å and c = 8.798 Å (Ueda and Hosono, Thin Solid Films 411, 115, 2002; COD 1532344). The relaxed volume is 0.5% larger. In the measured cell, the relaxed fractional coordinates put every atom within 0.02 Å of its measured place."], "notes_on_the_results": {"notes": ["Relaxed LaCuOSe: space group P4/nmm, 8 atoms in the primitive cell, 18.27 Å³ per atom, 6.76 g/cm³", "Neighbours: La has 4 O at 2.38 Å and 4 Se at 3.32 Å [1 more Se at 4.13 Å]. Cu has 4 Se at 2.54 Å and 4 Cu at 2.88 Å [CuSe₄ tetrahedron]. O has 4 La at 2.38 Å. Se has 4 Cu at 2.54 Å and 4 La at 3.32 Å. The shortest La–Cu distance is 3.76 Å and La–La 3.80 Å.", "Formation energy: −2.156 eV per atom, from double hcp La (space group P6_3/mmc), fcc Cu (space group Fm-3m), O₂ molecules and trigonal Se (space group P3_121).", "Magnetism: no moments survive from a start with parallel spins.", "Band gap (optB88-vdW): 1.58 eV, direct, at Γ."]}, "run_times": {"this_calculation": ["VASP, optB88-vdW single point, 2 runs (8 atoms): 46 s (32 k-points, spin-polarised, light settings) and 46 s (128 k-points) on 16 vCPUs (AMD EPYC).", "The learned potential PET-OMat, finite-difference Hessian to precondition DFT's relaxation (8 atoms): 8 s on 4 vCPUs (Intel Xeon).", "VASP, optB88-vdW relaxation (8 atoms, 32 k-points, 3 steps): 66 s on 16 vCPUs (Intel Xeon).", "VASP, optB88-vdW single point with band energies (8 atoms, 64 k-points, bands at 66 k-points): 60 s on 16 vCPUs (AMD EPYC).", "Together these used 59 vCPU-minutes."]}}